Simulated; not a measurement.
{"formula": "Cd2SnGeP4", "space_group": "I-4", "property": "point defect", "of": {"defect": "Ge on Sn's site"}, "method": {"name": "r²SCAN supercell at one k-point, searched from several starting structures in PBEsol, corrected for its size, and set against HSE06's band edges", "program": "VASP 6.6.1, with our DFT code for the band edges and the permittivity, and pydefect 0.10.1 for the correction", "known_error": "This sort of defect wasn't checked systematically, but donors' levels deeper than 0.1 eV were 0.4 eV from measured ones on average, and anion vacancies' 0.6 eV; formation energies were 0.5 eV off for Schottky and Frenkel pairs, nearly all in halides, and a like calculation of neutral oxygen vacancies was 0.8 eV off."}, "caution": "Some of these results are doubtful; see the notes after them.", "values": {"host_band_gap_eV": 1.4, "stable_charges": [0], "transition_levels": [], "formation_energy_with_fermi_level_at_valence_band_top_eV": {"+2": 0.86, "0": 0.06, "-1": 2.25}, "formation_energy_with_fermi_level_in_mid_gap_eV": 0.06, "growth_for_these_energies": {"favours_the_defect": "most", "chemical_potentials_from_elements_at_0_K_eV": {"Ge": 0.0, "Sn": -0.03}, "in_equilibrium_with": ["solid CdGeP₂ from the Materials Project", "solid CdSnP₂ from the Materials Project"]}}, "structure": {"cell": {"a": 5.845, "c": 11.227}, "sites": [["Cd", "2a", 0, 0, 0], ["Cd", "2c", 0, 0.5, 0.25], ["Sn", "2b", 0, 0, 0.5], ["Ge", "2d", 0, 0.5, 0.75], ["P", "8g", 0.2293, 0.2649, 0.6309]], "relaxed_in": "r²SCAN", "starting_structure": "a calculated one from the Open Quantum Materials Database"}, "ground_state": {"method": "r²SCAN", "program": "our DFT code", "energy_above_hull_meV_per_atom": 4, "magnetic_order": "none"}, "notes_on_the_results": {"notes": ["Charges from +2 to −2 were calculated, in a supercell of 48 atoms whose images lie 10.8 Å apart. There, at one mean-value k-point, away from Γ, VASP relaxed 17 defect structures with PBEsol, and then, with r²SCAN, the best at each charge that the defect held. A relaxation stops, often at its first step in the second functional, once it is predicted to gain under 4 meV more in the first or 8 meV in the second, and that gain is counted. One that runs out of steps may have up to 50 meV left. The size correction (after Kumagai and Oba) uses a static permittivity of 13.4.", "Aligned by the mean electrostatic potential, HSE06's valence-band top lies 0.25 eV below r²SCAN's, and its conduction-band bottom 0.13 eV above r²SCAN's, whose gap is 1.01 eV with the supercell's settings. These values leave out spin–orbit coupling, which hardly changes the ground state's gap. Unless it is said below, a deep level stays put while those edges move, so its depth changes by that edge's shift.", "The defect is neutral at every Fermi level, with no level in the gap. No positive state was found to be stable in the gap (though the crossing (+2/0) lies only 0.40 eV inside the valence band).", "At a charge of 0, it has 4 P at 2.37 Å, where Sn had 4 P at 2.52 Å.", "These energies put the crystal 4 meV per atom above its competing phases of other formulas, which is within the functional's error, so it is taken as level with them, which narrows the chemical potentials' range or fixes them.", "With the Fermi level at the valence-band top, the formation energy is 4.42 eV at a charge of −2. By these runs that charge is never stable, and in a larger cell the defect may not keep it.", "At a charge of −1, where it isn't stable, the last carriers may be the band's own, which only so small a cell holds near the defect. An electron that might trap itself beside it wasn't sought. Only the nearest neighbours are listed, so longer bonds may be left out.", "The remaining notes are on the crystal's structure and ground state.", "At its size, the gap in r²SCAN is typically 20 to 40% too narrow, by our tests, and can be under half the real one."]}, "run_times": {"this_property": ["Our DFT code, r²SCAN single point (8 atoms, 4×4×4 k-mesh): 6 s on 4 vCPUs (Intel Xeon 6975P-C).", "Our DFT code, HSE06 single point with band energies (8 atoms, 75 k-points, bands at 3 k-points): 63 s on 16 vCPUs (AMD EPYC).", "Our DFT code, r²SCAN single point with band energies (8 atoms, 5×5×5 k-mesh, bands at 4 k-points): 11 s on 4 vCPUs (AMD EPYC).", "Our DFT code, r²SCAN DFPT Γ-point phonons, permittivity and Born charges with their ground state (8 atoms, 128 k-points, further k-points of its own for the field's response): 97 s on 16 vCPUs (AMD EPYC).", "pydefect, finite-size charge corrections, 16 runs: 2 s each on 4 vCPUs (Intel Xeon), summing to 32 s.", "Its runs, timed or not, include those on the perfect crystal, and any on an element, but not those behind its hull of competing phases."]}}